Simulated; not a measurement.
{"formula": "Pd2SnP", "space_group": "Pnma", "property": "Bader charges", "method": {"name": "r²SCAN, with Bader's analysis of the density", "program": "our DFT code", "known_error": "In our tests on over 100 crystals, our DFT code's and VASP's mean charges of an element differed by 0.01 e in the median, and by about 0.3 e at most, in perchlorates, where our DFT code's match a calculation with all the electrons."}, "notes": ["Sites are numbered by element in the order of the structure's list, and are given only where an element's atoms differ by 0.05 e or more.", "A Bader charge is not an oxidation state: in a salt it's usually smaller, and in an alloy it also counts how the atoms share the space.", "Our own script averages the atoms' charges, and gives any maximum of the density on a bond between two like atoms of a non-metal or metalloid to those atoms.", "Electrons between the atoms, as in an electride, count as an atom's unless the density has a maximum there.", "The values leave out spin–orbit coupling."], "values": {"mean_charges_e": {"Pd": -0.27, "Sn": 0.61, "P": -0.07}, "charges_of_unlike_sites_e": {"Pd1": -0.2, "Pd2": -0.34}, "mean_basin_volumes_Å3": {"Pd": 17.2, "Sn": 21.1, "P": 15.6}}, "structure": {"cell": {"a": 13.868, "b": 3.723, "c": 5.506}, "sites": [["Pd", "4c", 0.0801, 0.25, 0.0146], ["Pd", "4c", 0.1223, 0.25, 0.5073], ["Sn", "4c", 0.2953, 0.25, 0.3026], ["P", "4c", 0.4597, 0.25, 0.792]], "relaxed_in": "r²SCAN", "starting_structure": "a calculated one from the Alexandria database"}, "ground_state": {"method": "r²SCAN", "program": "our DFT code", "energy_above_hull_meV_per_atom": 86, "magnetic_order": "none"}, "run_times": {"this_property": ["Our DFT code, r²SCAN single point with Bader charges (16 atoms, 330 k-points): 27 s on 16 vCPUs (Intel Xeon)."]}}